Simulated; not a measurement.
{"formula": "Na4Pd3RhO8", "space_group": "C2/m", "property": "relaxed structure and formation energy", "method": {"name": "r²SCAN", "program": "dft", "known_error": "On oxides and halides in our tests, it missed measured formation enthalpies by 0.07 eV per atom and volumes by 1% on average. Its competing phases and elements may have used any of our builds. Put on one zero, their energies agreed within 0.13 meV per atom in nine of ten, but about one magnetic run in fifty ended in another state."}, "notes": ["A learned potential took the relaxation's first steps, and DFT finished it. No distortion of lower symmetry was looked for, except any that an order of spins or orbitals brings, so the crystal may be unstable against one.", "The hull is built from a list of measured and predicted phases of these elements, in the same method. Most of those were relaxed by a learned potential and then loosely by DFT, which in a few left the potential's cell as it was.", "In our tests the cohesive energies of 22 transition metals missed by 0.4 eV per atom on average, and a compound carries its elements' errors in proportion.", "The states at the Fermi level are averaged over about 0.1 eV.", "A label such as Na1 counts that element's sites, in the structure's order.", "The formation energy is relative to bcc Na, fcc Pd (ferromagnetic in r²SCAN, unlike the real metal; the moments lower that metal by about 10 meV per Pd atom), fcc Rh and O₂ molecules.", "Our list of phases has no other structure of this formula, so none was compared.", "Without a U, r²SCAN can turn an insulating oxide or halide with moments into a metal.", "The calculation leaves out spin–orbit coupling, which is strong on Rh, and can change or remove the moments, and with them the order and any gap.", "r²SCAN can give a metal moments that are too large, or that the real one lacks, and can choose the wrong order."], "caution": "Some of these results are doubtful; see the notes after them.", "structure": {"cell": {"a": 11.671, "b": 6.009, "c": 5.988, "beta": 115.79}, "sites": [["Na", "2a", 0, 0, 0], ["Na", "2b", 0, 0.5, 0], ["Na", "4f", 0.25, 0.25, 0.5], ["Pd", "2c", 0, 0, 0.5], ["Pd", "4e", 0.25, 0.25, 0], ["Rh", "2d", 0, 0.5, 0.5], ["O", "4i", 0.1899, 0, 0.7473], ["O", "4i", 0.3163, 0, 0.2524], ["O", "8j", 0.0351, 0.2504, 0.315]], "relaxed_in": "r²SCAN", "before_relaxation": {"source": "a calculated one from the Alexandria database", "space_group": "C2/m", "cell": {"a": 11.883, "b": 6.115, "c": 6.08, "beta": 115.77}, "sites": [["Na", "2a", 0, 0, 0], ["Na", "2b", 0, 0.5, 0], ["Na", "4f", 0.25, 0.25, 0.5], ["Pd", "2c", 0, 0, 0.5], ["Pd", "4e", 0.25, 0.25, 0], ["Rh", "2d", 0, 0.5, 0.5], ["O", "4i", 0.1909, 0, 0.7503], ["O", "4i", 0.3146, 0, 0.2525], ["O", "8j", 0.0353, 0.2507, 0.3174]]}}, "values": {"formation_energy_eV_per_atom": -1.126, "energy_above_hull_meV_per_atom": 42, "cohesive_energy_eV_per_atom": 3.92, "band_gap_eV": 0.0, "states_at_fermi_level_per_eV_per_atom": 0.13, "unenhanced_sommerfeld_coefficient_mJ_per_K2_per_mol_of_atoms": 0.3, "density_g_per_cm3": 5.64, "volume_Å3_per_atom": 11.82, "magnetic_order": "ferromagnetic", "kind_of_order_is_decided_in_this_method": false, "net_moment_μB_per_formula_unit": 1.0, "dimensions_of_bonding": 3, "is_polar": false, "nearest_neighbours_Å": {"Pd–O": 2.01, "Rh–O": 2.01, "Na–O": 2.26}, "neighbours": {"Na1 and Na2": "4 O at 2.30 to 2.31 Å [NaO₄ square, angles 81 to 99°]", "Na3": "6 O (2 at 2.26, 2 at 2.42 and 2 at 2.46 Å)", "Pd1": "6 O (4 at 2.01 and 2 at 2.06 Å) [PdO₆ octahedron, angles 83 to 97°]", "Pd2": "4 O at 2.03 Å [PdO₄ square, angles 84 to 96°]", "Rh": "6 O at 2.01 Å [RhO₆ octahedron, angles 83 to 97°]", "O1": "3 Pd (2 at 2.03 and 1 at 2.06 Å) and 2 Na at 2.42 Å", "O2": "1 Rh at 2.01 Å, 2 Pd at 2.03 Å and 2 Na at 2.46 Å", "O3": "1 Rh at 2.01 Å, 1 Pd at 2.01 Å (Rh–O–Pd 97°) and 3 Na (1 at 2.26, 1 at 2.30 and 1 at 2.31 Å)"}, "shortest_distances_of_other_pairs_Å": {"Na–Pd": 2.99, "Na–Rh": 2.99, "Na–Na": 3.0, "Pd–Pd": 3.0, "Pd–Rh": 3.0}, "lowest_mixture_of_other_formulas": [{"formula": "Na2PdO3", "space_group": "Fddd", "share_of_atoms": 0.45, "formation_energy_eV_per_atom": -1.252, "structure_is_by_analogy": true}, {"formula": "NaPd3O4", "space_group": "Pm-3n", "share_of_atoms": 0.3, "formation_energy_eV_per_atom": -0.891, "structure_is_from": "the Materials Project"}, {"formula": "NaRhO2", "space_group": "R-3m", "share_of_atoms": 0.25, "formation_energy_eV_per_atom": -1.351, "structure_is_from": "the Materials Project"}], "energy_above_that_mixture_meV_per_atom": 42}, "notes_on_the_results": {"notes": ["Another state ties with parallel spins, which are shown by convention.", "Through its 4 O, Na1 shares edges with 2 Na and 2 Pd, and corners with 4 Na (Na–O–Na 99°) and 4 Rh. Through its 4 O, Na2 shares edges with 2 Na and 2 Rh, and corners with 4 Na (Na–O–Na 100°) and 4 Pd. Through its 6 O, Na3 shares edges with 2 Na, 4 Pd and 2 Rh, and corners with 4 Na (Na–O–Na 99 to 100°) and 4 Pd. Through its 6 O, Pd1 shares edges with 6 Na and 2 Rh, and corners with 4 Na and 4 Pd (Pd–O–Pd 117°). Through its 4 O, Pd2 shares edges with 2 Na and 2 Pd, and corners with 4 Na, 2 Pd (Pd–O–Pd 117°) and 2 Rh. Through its 6 O, Rh shares edges with 6 Na and 2 Pd, and corners with 4 Na and 4 Pd.", "The magnetic order is undecided, since the lowest states are too close to rank with confidence.", "Any gap is under 0.05 eV. Its Fermi level lies about 0.3 eV below a gap of about 0.7 eV, with 1 hole between them for every 16 atoms."]}, "run_times": {"relaxation_and_ground_state": ["The learned potential PET-MAD, first guess at the structure, which DFT may not use (16 atoms): 10 s on 4 vCPUs (Intel Xeon).", "r²SCAN single point, 2 runs (16 atoms): 16 s (48 k-points, spin-polarised) and 19 s (144 k-points, light settings) on 4 vCPUs.", "r²SCAN single point, 18 runs (spin-polarised): from 5 s (16 atoms, 162 k-points, light settings) to 86 s (32 atoms, 108 k-points, light settings) on 16 vCPUs, summing to 7.2 min.", "r²SCAN relaxation (16 atoms, 216 k-points, spin-polarised, 7 steps): 29 s on 16 vCPUs (Intel Xeon).", "r²SCAN single point with band energies, 2 runs (16 atoms, 512 k-points, spin-polarised): 33 s (bands at 22 k-points) and 67 s (bands at 342 k-points) on 16 vCPUs (Intel Xeon).", "Together these used 2.5 vCPU-hours."]}}